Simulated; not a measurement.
{"material": "amorphous Ti₅₈Nb₂₃Bi₁₄Si₅ oxide", "nominal_atomic_percent": {"Bi": 4.6, "Nb": 7.55, "O": 67.16, "Si": 1.64, "Ti": 19.05}, "how_its_cells_were_made": "The learned potential PET-MAD-S 1.6 cooled 6 melts of about 100 atoms (starting temperature 3100 to 3300 K) at 68 to 72 K/ps, with its pressure corrected to DFT's, to 45% of their starting temperature, and then to 300 K in a few ps. VASP, in r²SCAN+rVV10 without spin, then relaxed each glass's atoms and volume at 0 K. Springs kept the hot anions from pairing. So fast a quench leaves more disorder than a real glass has, and the composition may really crystallise or unmix.", "cell": "Number 1 of 6. One cell's values scatter about the glass's.", "atoms_in_the_cell": {"Bi": 5, "Nb": 7, "O": 67, "Si": 2, "Ti": 19}, "structure": {"method": "A learned potential's quench, last relaxed in r²SCAN+rVV10 by our DFT code.", "cubic_cell_side_angstrom": 10.808, "positions_angstrom": {"Bi": [[9.62, 2.76, 9.44], [2.32, 8.97, 8.42], [1.35, 1.82, 4.0], [0.4, 6.82, 2.34], [4.45, 0.71, 5.99]], "Nb": [[2.08, 10.0, 0.87], [1.24, 1.12, 7.13], [9.67, 9.91, 2.4], [5.47, 7.98, 6.47], [8.19, 6.02, 7.99], [5.4, 5.83, 1.43], [5.42, 9.26, 0.07]], "O": [[1.45, 4.27, 9.5], [3.75, 6.36, 2.21], [2.38, 0.53, 5.42], [5.84, 6.13, 3.43], [4.31, 9.43, 6.27], [3.41, 9.76, 2.21], [0.9, 9.58, 10.1], [0.72, 10.06, 7.23], [4.76, 0.3, 0.14], [1.39, 5.84, 0.75], [3.74, 1.38, 3.17], [9.17, 9.6, 8.41], [9.14, 7.15, 6.9], [1.85, 5.48, 7.06], [3.47, 2.79, 9.45], [8.33, 3.93, 0.42], [3.08, 0.38, 8.25], [10.45, 3.81, 3.5], [3.81, 4.12, 4.03], [8.32, 1.44, 8.02], [0.2, 2.94, 0.69], [6.94, 9.49, 6.87], [6.89, 8.16, 4.75], [0.6, 1.71, 8.76], [9.36, 9.56, 5.5], [6.04, 9.37, 1.76], [2.51, 2.73, 6.92], [2.09, 1.0, 0.51], [5.82, 3.99, 1.75], [9.36, 9.85, 0.62], [4.62, 5.02, 10.58], [9.09, 8.15, 2.95], [7.27, 6.54, 1.46], [8.53, 5.65, 4.18], [7.0, 5.15, 9.51], [5.89, 2.72, 4.3], [5.64, 10.57, 4.26], [3.09, 3.32, 1.46], [6.89, 9.62, 9.82], [4.29, 5.03, 8.14], [6.12, 1.43, 2.16], [3.36, 9.12, 10.47], [8.34, 2.55, 2.48], [9.82, 5.25, 9.53], [0.19, 7.68, 8.68], [8.46, 3.2, 5.06], [0.11, 1.8, 5.84], [4.82, 7.88, 8.3], [6.64, 6.43, 7.09], [8.32, 7.28, 9.54], [10.55, 5.08, 5.69], [0.05, 0.49, 2.95], [8.29, 1.38, 10.75], [8.58, 4.14, 7.5], [8.14, 10.72, 3.37], [5.22, 7.33, 0.06], [5.92, 2.53, 10.15], [9.62, 5.44, 1.71], [6.07, 3.18, 7.46], [10.18, 7.25, 0.29], [0.7, 7.62, 5.95], [0.76, 9.04, 1.94], [4.38, 6.85, 5.51], [1.95, 6.0, 4.42], [2.5, 6.77, 9.4], [5.72, 0.58, 8.25], [7.44, 0.99, 5.63]], "Si": [[9.48, 4.41, 4.67], [1.06, 6.05, 5.78]], "Ti": [[8.63, 5.93, 0.1], [4.23, 6.48, 9.39], [2.1, 2.89, 0.13], [0.75, 6.08, 9.91], [7.45, 10.54, 8.31], [7.65, 2.67, 6.79], [4.42, 1.16, 9.38], [9.72, 3.61, 1.78], [4.92, 10.79, 2.65], [9.94, 8.74, 9.88], [5.64, 4.01, 9.13], [10.25, 8.65, 6.84], [7.34, 1.79, 3.87], [7.66, 9.91, 5.06], [4.63, 2.97, 2.87], [7.53, 6.93, 3.43], [7.17, 2.38, 0.8], [2.62, 4.11, 8.03], [3.79, 5.91, 4.01]]}}, "density": {"method": "The volume that VASP's r²SCAN+rVV10 gave after the learned potential's quench.", "known_error": "It was 4% from the measured density (root mean square) in 45 oxide glasses and dense films.", "g_per_cm3": 4.91}, "thermal_conductivity": {"method": "Calculated by the harmonic theory of Allen and Feldman, in r²SCAN+rVV10 without spin, by our plane-wave PAW DFT code. That relaxed the cell's atoms again at its volume, to 0.003 eV/Å, and found its force constants by perturbation theory, at 500 eV and Γ. They were interpolated to 4×4×4 wavevectors, with the long-ranged forces of the Born charges. A mode's diffusivity sums its couplings to the others by the heat flux, and we gave that sum's delta function a Gaussian's standard deviation of 1.2 meV, which is four spacings of the lower half of the modes. The modes have Bose–Einstein statistics, and the structure is frozen at every temperature. Anharmonicity, the long free paths of sound waves, any electrons' heat and a film's interfaces are left out.", "known_error": "It usually reads low, and it failed its check on films. For about 55 bulk oxide glasses at room temperature, it gave a median 0.8 of the measured value, and 0.65 to 1.1 for eight in ten. About a quarter of those were measured as diffusivities, which we multiplied by our own heat capacities. For 19 oxide and nitride films the median was 0.8 too, but that range was 0.5 to 1.6, and it predicted the changes between one laboratory's films no better than assuming none. In–Zn and In–Ga–Zn oxides read 0.45 to 0.75, and no oxide of Hf or Zr could be checked. Other temperatures are nearly unchecked, and the cold values can be much lower still, as Si₃N₄'s was at 100 K.", "at_300_k_w_per_m_k": 0.924, "along_x_y_and_z_at_300_k_w_per_m_k": [0.925, 0.964, 0.884], "by_temperature_w_per_m_k": {"100 K": 0.419, "150 K": 0.609, "200 K": 0.749, "250 K": 0.851, "300 K": 0.924, "400 K": 1.02, "500 K": 1.07, "600 K": 1.1}}, "dielectric_response": {"method": "Perturbation theory in r²SCAN+rVV10 by our DFT code, on a shifted 2×2×2 mesh, with the ions' part from the harmonic modes at Γ. One soft mode can dominate that part in a cell.", "known_error": "These weren't themselves checked against measurements. In 356 oxide cells both constants were a median 2% above those of a method in VASP, whose static constant erred by about 25% against measured oxides. That one was 1.6 to 1.8 times too high for five of nine films with much La or Zr, and only 0.4 to 0.6 of the four highest measured constants, those of Nb₂O₅, SrTa₂O₆, LaLuO₃ and a bismuth borate.", "electronic_dielectric_constant": 5.15, "static_dielectric_constant": 30.3, "mean_born_charges_e": {"Bi": 4.56, "Nb": 6.23, "O": -2.6, "Si": 4.32, "Ti": 5.21}}, "run_times": ["r²SCAN+rVV10 relaxation, perturbation theory with a field and Allen–Feldman sums in our DFT code (100 atoms): 626 s on 16 vCPUs (AMD EPYC)."]}